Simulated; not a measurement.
{"subject": "A step of wet etching: the Si–N bond of Si(NH₂)F₂–N(SiH₃)₂, attacked in water by H₂F₃⁻, with 3 further water molecules", "context": "The cluster is a free molecule that stands for one site of silicon nitride, with no lattice to hold it. The etchant is met in concentrated HF. Clusters and etchants are crossed systematically, so this needn't be a workable etch, and one step's rate isn't a film's etch rate.", "cluster_smiles": "N[Si:1](F)(F)[N:2]([SiH3])[SiH3]", "etchant_smiles": "[F-:3].F.F", "numbered_atoms": "1 is the centre, 2 leaves it, and 3 or an atom like it attacks. Protons on N, O, S and halogens are free to move, so the names are of the starting forms.", "total_charge": -1, "method": {"search": "A learned potential (OrbMol-v2), with a correction for the solvent that we fitted to DFT, searched at random for the complexes, intermediates and saddles, with protons passing directly or by way of the other molecules. It kept only paths on which the named etchant breaks the named bond, though a water may bind the centre too, and which leave the cluster's other bonds whole. So an attack by another of the molecules, on another bond or on a capping group may be faster. Most of that search ran on a quicker network that we taught to copy the potential, which then refined the lowest. All structures are closed shells, so no path by way of radicals, or of the solid's own electrons and holes, was searched.", "structures_and_vibrations": "B3LYP-D4 in PySCF, in a C-PCM continuum of water with SMD's radii (but at least 2 Å for metals), then converged the lowest candidates, followed each saddle downhill to both its ends by relaxations in short steps, and gave the vibrations, by differences of its forces. Its basis is def2-SVP on H to F, and def2-TZVP on heavier atoms without the main groups' f functions, with diffuse functions on N, chalcogens and halogens. Every structure, vibration and energy here is from DFT or beyond. ", "energies": "Final energies are single points by PySCF, in the def2-TZVPD basis with density fitting, in SMD's continuum of water at 25 °C, with SMD18's radii for Br and I and at least 2 Å for each metal. Elements past Kr have def2's scalar-relativistic core potentials, and there is no other relativity, no spin–orbit coupling and no counterpoise correction. The second continuum is C-PCM, with 1.2 times the van der Waals radii (1.32 Å for H, and at least 2.4 Å for metals) and no surface tensions. The values in a vacuum are on the same structures. There most ions with two or more negative charges don't bind their last electrons, which only the basis holds in. CCSD(T) is a composite estimate of its basis limit in a vacuum, with ωB97M-V's solvation energy added: Hartree–Fock in quadruple zeta, MP2's correlation extrapolated from triple and quadruple zeta (both by PySCF), and Psi4's DLPNO-CCSD(T) less its local MP2 in triple zeta, with its normal cut-offs, but for a tight one on pairs and looser ones on triples. The bases are jun-cc-pV(n+d)Z for H, B to F and Al to Cl, cc-pwCVnZ for the d block, and aug-cc-pwCVnZ less its highest diffuse shell for the heavier p block, with core potentials from Cu on. The d block's outer cores and the heavier p block's d shells are correlated, and other cores are frozen. On 14 small reactions of ours, the local approximation was 0.014 eV (0.6% of their mean size) from canonical CCSD(T) on average, and at most 0.04 eV (3%), and bound every complex a little too weakly.", "charges_and_bond_orders": "Charges, Wiberg's bond orders (both in intrinsic atomic orbitals) and frontier levels are ωB97M-V's in SMD. Atoms are numbered by their lines in that point's own structure, and angles are in degrees.", "free_energies": "A free energy adds to each method's energy the zero-point and thermal terms of a rigid rotor and harmonic oscillator, with Grimme's free-rotor entropy for soft modes, at 1 mol/L. Each state is the lowest arrangement that was found for it, with no symmetry number or entropy of conformers, so values are for one bond. Changes of conformer and of hydrogen bonds, the moves of protons away from an intermediate's centre or within the reactants' and products' complexes, and a metal's uptake of water are all taken to be fast.", "barriers_and_rates": "The barrier is the largest rise in free energy along the path, from the separate reactants, their complex, or any intermediate that is reached before that rise's top. B3LYP-D4, with estimated thermal terms, judges which minima off the path are so reached. But where such a minimum seemed deep enough to raise the barrier, and its way in lay within about 30 kJ/mol of that top, ωB97M-V at 25 °C settles it for all methods. Every method's barrier is along the path that is lowest by ωB97M-V, which needn't be its own lowest. Rates are Eyring's, with no tunnelling or recrossing. The continuum is that of pure water at 25 °C at every temperature, which is a rough stand-in for a hot or concentrated bath, and its own entropy is counted in the energy. Bringing molecules together costs a gas's entropy here, so a barrier from the separate reactants probably grows too fast with temperature, by roughly 15 kJ/mol in 100 K, and these rates give no reliable activation energy."}, "known_errors": "These calculations missed their check against measurements, in every method. On 31 measured rates of molecules in water, ωB97M-V's barriers are 13 kJ/mol (17%) off on average, which is over a hundredfold in rate. It orders 49 of 53 clearly different pairs of molecules' rates rightly, but its differences are about as far off as the measured ones are large. Against 19 etch rates of Si, Ge and their compounds, each taken as one site's barrier, it's 27 kJ/mol (30%) off, and orders only 16 of 21 clear pairs rightly, so it doesn't predict selectivities. Its 22 activation energies are 30 kJ/mol (51%) too low on average. No molecule tested an oxidation, fluoride's attack on Si, or any bond of Si or Ge but Si–O, and nothing tested HfO₂, ZrO₂, a low-k film or any III–V compound but AlN. For Si–N bonds, ωB97M-V's barriers are 38 kJ/mol (40%) too low on average against six etch rates of silicon nitride, and they wrongly make it faster than silica in dilute HF. In our own tests, three new searches in place of the one, with an earlier and less thorough way of following them up, moved 102 barriers by 4 kJ/mol (6%) on average, 13 of them by over 10, and by at most 26. Converging and vibrating the structures again in a triple-zeta basis on every atom moved 21 smaller cases' barriers by 1.2 kJ/mol (1.4%) on average, and by at most 4. The forces leave out the grid's response. Adding it, on a finer grid, moved 34 structures' free energies by 0.3 kJ/mol on average (0.4% of a typical barrier), and by at most 3.", "separate_reactants": {"about": "The zero of every level is the cluster alone at 1 mol/L, and the etchant together with its waters at 1 mol/L, each in the continuum.", "cluster": {"centre": "Si2", "centre's_charge": 1.95, "centre's_neighbours": [{"atoms": "Si2–N5", "group": "N(Si)(Si), which leaves", "length_ang": 1.698, "bond_order": 0.79, "charge": -1.35, "hydrogen_bonds_accepted": 0}, {"atoms": "Si2–N1", "group": "NH₂", "length_ang": 1.677, "bond_order": 0.87, "charge": -1.05, "hydrogen_bonds_accepted": 0, "angle_from_the_leaving_atom": 112}, {"atoms": "Si2–F3", "group": "F", "length_ang": 1.615, "bond_order": 0.62, "charge": -0.58, "hydrogen_bonds_accepted": 0, "angle_from_the_leaving_atom": 108}, {"atoms": "Si2–F4", "group": "F", "length_ang": 1.611, "bond_order": 0.63, "charge": -0.58, "hydrogen_bonds_accepted": 0, "angle_from_the_leaving_atom": 113}], "highest_filled_eV": -10.214, "lowest_empty_eV": 0.811}, "etchant_with_its_waters": {"molecules": "HF₂⁻ + HF + 3 H₂O", "highest_filled_eV": -11.493}}, "mechanism": "associative: the centre takes a new group, and the bond breaks afterwards", "lowest_path_found": [{"point": "the reactants' complex", "molecules": "Si₃H₈N₂F₂ + HF₂⁻ + HF + 3 H₂O", "free_energy_at_25_C_kJ_per_mol": {"ωB97M-V": 31.1, "PBE0-D3(BJ)": 27.8, "r²SCAN-D4": 24.3, "LC-ωPBE-D3(BJ)": 34.1, "ωB97M-V in C-PCM": 37.0}, "energy_without_thermal_terms_by_ωB97M-V_kJ_per_mol": -28.8, "centre": "Si2", "centre's_charge": 1.95, "centre's_neighbours": [{"atoms": "Si2–N5", "group": "N(Si)(Si), which leaves", "length_ang": 1.696, "bond_order": 0.8, "charge": -1.35, "hydrogen_bonds_accepted": 0}, {"atoms": "Si2–N1", "group": "NH₂", "length_ang": 1.687, "bond_order": 0.85, "charge": -1.04, "hydrogen_bonds_accepted": 1, "angle_from_the_leaving_atom": 115}, {"atoms": "Si2–F3", "group": "F", "length_ang": 1.614, "bond_order": 0.62, "charge": -0.57, "hydrogen_bonds_accepted": 0, "angle_from_the_leaving_atom": 106}, {"atoms": "Si2–F4", "group": "F", "length_ang": 1.613, "bond_order": 0.62, "charge": -0.57, "hydrogen_bonds_accepted": 1, "angle_from_the_leaving_atom": 112}]}, {"point": "saddle 1", "what": "Between the two ends of its descents, Si2–F8 forms and H26 moves from F8 to O12.", "unstable_mode_per_cm": "120i", "that_mode_mostly_changes": ["Si2–F8", "O12–H26", "F8–H26"], "free_energy_at_25_C_kJ_per_mol": {"ωB97M-V": 34.9, "PBE0-D3(BJ)": 38.4, "r²SCAN-D4": 25.4, "LC-ωPBE-D3(BJ)": 41.1, "ωB97M-V in C-PCM": 41.6}, "energy_without_thermal_terms_by_ωB97M-V_kJ_per_mol": -27.4, "centre": "Si2", "centre's_charge": 1.93, "centre's_neighbours": [{"atoms": "Si2–N5", "group": "N(Si)(Si), which leaves", "length_ang": 1.705, "bond_order": 0.78, "charge": -1.34, "hydrogen_bonds_accepted": 0}, {"atoms": "Si2–N1", "group": "NH₂", "length_ang": 1.702, "bond_order": 0.81, "charge": -1.03, "hydrogen_bonds_accepted": 1, "angle_from_the_leaving_atom": 123}, {"atoms": "Si2–F3", "group": "F", "length_ang": 1.608, "bond_order": 0.63, "charge": -0.57, "hydrogen_bonds_accepted": 0, "angle_from_the_leaving_atom": 111}, {"atoms": "Si2–F4", "group": "F", "length_ang": 1.629, "bond_order": 0.6, "charge": -0.59, "hydrogen_bonds_accepted": 0, "angle_from_the_leaving_atom": 105}, {"atoms": "Si2–F8", "group": "F", "length_ang": 2.561, "bond_order": 0.09, "charge": -0.61, "hydrogen_bonds_accepted": 1, "angle_from_the_leaving_atom": 80}], "other_changing_bonds": [{"atoms": "F8–H26", "length_ang": 1.148, "bond_order": 0.4}, {"atoms": "O12–H26", "length_ang": 1.2, "bond_order": 0.43}]}, {"point": "intermediate 1", "what": "an adduct", "molecules": "Si₃H₈N₂F₃⁻ + HF₂⁻ + H₃O⁺ + 2 H₂O", "free_energy_at_25_C_kJ_per_mol": {"ωB97M-V": -5.3, "PBE0-D3(BJ)": -4.8, "r²SCAN-D4": -17.8, "LC-ωPBE-D3(BJ)": 0.4, "ωB97M-V in C-PCM": 4.8}, "energy_without_thermal_terms_by_ωB97M-V_kJ_per_mol": -79.8, "centre": "Si2", "centre's_charge": 1.92, "centre's_neighbours": [{"atoms": "Si2–N5", "group": "N(Si)(Si), which leaves", "length_ang": 1.743, "bond_order": 0.74, "charge": -1.32, "hydrogen_bonds_accepted": 0}, {"atoms": "Si2–N1", "group": "NH₂", "length_ang": 1.766, "bond_order": 0.69, "charge": -0.96, "hydrogen_bonds_accepted": 1, "angle_from_the_leaving_atom": 125}, {"atoms": "Si2–F3", "group": "F", "length_ang": 1.71, "bond_order": 0.49, "charge": -0.63, "hydrogen_bonds_accepted": 0, "angle_from_the_leaving_atom": 93}, {"atoms": "Si2–F4", "group": "F", "length_ang": 1.655, "bond_order": 0.58, "charge": -0.59, "hydrogen_bonds_accepted": 1, "angle_from_the_leaving_atom": 118}, {"atoms": "Si2–F8", "group": "F", "length_ang": 1.739, "bond_order": 0.45, "charge": -0.61, "hydrogen_bonds_accepted": 1, "angle_from_the_leaving_atom": 91}]}, {"point": "saddle 2", "what": "Between the two ends of its descents, H22 moves from F8 to F10 and H24 moves from O11 to N1.", "unstable_mode_per_cm": "207i", "that_mode_mostly_changes": ["N1–H24", "O11–H24"], "free_energy_at_25_C_kJ_per_mol": {"ωB97M-V": -5.6, "PBE0-D3(BJ)": -3.6, "r²SCAN-D4": -17.4, "LC-ωPBE-D3(BJ)": -1.5, "ωB97M-V in C-PCM": 5.3}, "energy_without_thermal_terms_by_ωB97M-V_kJ_per_mol": -78.2, "note": "By ωB97M-V, with the thermal terms, it lies under a neighbouring minimum, and so is no barrier from that side.", "centre": "Si2", "centre's_charge": 1.92, "centre's_neighbours": [{"atoms": "Si2–N5", "group": "N(Si)(Si), which leaves", "length_ang": 1.743, "bond_order": 0.72, "charge": -1.33, "hydrogen_bonds_accepted": 0}, {"atoms": "Si2–N1", "group": "NH₂", "length_ang": 1.77, "bond_order": 0.68, "charge": -0.95, "hydrogen_bonds_accepted": 1, "angle_from_the_leaving_atom": 123}, {"atoms": "Si2–F3", "group": "F", "length_ang": 1.744, "bond_order": 0.45, "charge": -0.62, "hydrogen_bonds_accepted": 1, "angle_from_the_leaving_atom": 91}, {"atoms": "Si2–F4", "group": "F", "length_ang": 1.644, "bond_order": 0.6, "charge": -0.6, "hydrogen_bonds_accepted": 0, "angle_from_the_leaving_atom": 118}, {"atoms": "Si2–F9", "group": "F", "length_ang": 1.716, "bond_order": 0.48, "charge": -0.64, "hydrogen_bonds_accepted": 0, "angle_from_the_leaving_atom": 92}], "other_changing_bonds": [{"atoms": "N1–H24", "length_ang": 1.465, "bond_order": 0.29}, {"atoms": "F8–H22", "length_ang": 1.083, "bond_order": 0.47}, {"atoms": "F10–H22", "length_ang": 1.21, "bond_order": 0.35}, {"atoms": "O11–H24", "length_ang": 1.102, "bond_order": 0.55}]}, {"point": "intermediate 2", "what": "an adduct", "molecules": "Si₃H₉N₂F₃ + HF₂⁻ + 3 H₂O", "free_energy_at_25_C_kJ_per_mol": {"ωB97M-V": -35.5, "PBE0-D3(BJ)": -28.3, "r²SCAN-D4": -39.2, "LC-ωPBE-D3(BJ)": -27.5, "ωB97M-V in C-PCM": -23.4}, "energy_without_thermal_terms_by_ωB97M-V_kJ_per_mol": -118.2, "centre": "Si2", "centre's_charge": 1.95, "centre's_neighbours": [{"atoms": "Si2–N5", "group": "N(Si)(Si), which leaves", "length_ang": 1.729, "bond_order": 0.77, "charge": -1.32, "hydrogen_bonds_accepted": 0}, {"atoms": "Si2–N1", "group": "NH₃", "length_ang": 1.838, "bond_order": 0.56, "charge": -0.81, "hydrogen_bonds_accepted": 0, "angle_from_the_leaving_atom": 121}, {"atoms": "Si2–F3", "group": "F", "length_ang": 1.718, "bond_order": 0.47, "charge": -0.6, "hydrogen_bonds_accepted": 1, "angle_from_the_leaving_atom": 92}, {"atoms": "Si2–F4", "group": "F", "length_ang": 1.635, "bond_order": 0.62, "charge": -0.59, "hydrogen_bonds_accepted": 0, "angle_from_the_leaving_atom": 124}, {"atoms": "Si2–F9", "group": "F", "length_ang": 1.697, "bond_order": 0.5, "charge": -0.62, "hydrogen_bonds_accepted": 0, "angle_from_the_leaving_atom": 93}]}, {"point": "saddle 3", "what": "Between the two ends of its descents, Si2–F10 forms and H24 moves from F10 to F8.", "unstable_mode_per_cm": "48i", "that_mode_mostly_changes": ["Si2–F10"], "free_energy_at_25_C_kJ_per_mol": {"ωB97M-V": -23.5, "PBE0-D3(BJ)": -8.1, "r²SCAN-D4": -25.0, "LC-ωPBE-D3(BJ)": -12.9, "ωB97M-V in C-PCM": -10.4}, "energy_without_thermal_terms_by_ωB97M-V_kJ_per_mol": -100.4, "centre": "Si2", "centre's_charge": 1.94, "centre's_neighbours": [{"atoms": "Si2–N5", "group": "N(Si)(Si), which leaves", "length_ang": 1.739, "bond_order": 0.7, "charge": -1.35, "hydrogen_bonds_accepted": 0}, {"atoms": "Si2–N1", "group": "NH₃", "length_ang": 1.895, "bond_order": 0.5, "charge": -0.77, "hydrogen_bonds_accepted": 0, "angle_from_the_leaving_atom": 103}, {"atoms": "Si2–F3", "group": "F", "length_ang": 1.672, "bond_order": 0.53, "charge": -0.61, "hydrogen_bonds_accepted": 0, "angle_from_the_leaving_atom": 100}, {"atoms": "Si2–F4", "group": "F", "length_ang": 1.677, "bond_order": 0.53, "charge": -0.62, "hydrogen_bonds_accepted": 0, "angle_from_the_leaving_atom": 100}, {"atoms": "Si2–F9", "group": "F", "length_ang": 1.656, "bond_order": 0.59, "charge": -0.6, "hydrogen_bonds_accepted": 0, "angle_from_the_leaving_atom": 108}, {"atoms": "Si2–F10", "group": "FH", "length_ang": 2.74, "bond_order": 0.08, "charge": -0.59, "hydrogen_bonds_accepted": 0, "angle_from_the_leaving_atom": 175}], "other_changing_bonds": [{"atoms": "F8–H24", "length_ang": 1.239, "bond_order": 0.33}, {"atoms": "F10–H24", "length_ang": 1.064, "bond_order": 0.49}]}, {"point": "intermediate 3", "what": "an adduct", "molecules": "Si₃H₉N₂F₄⁻ + HF + 3 H₂O", "free_energy_at_25_C_kJ_per_mol": {"ωB97M-V": -76.4, "PBE0-D3(BJ)": -58.5, "r²SCAN-D4": -78.6, "LC-ωPBE-D3(BJ)": -64.4, "ωB97M-V in C-PCM": -62.5}, "energy_without_thermal_terms_by_ωB97M-V_kJ_per_mol": -159.3, "centre": "Si2", "centre's_charge": 1.91, "centre's_neighbours": [{"atoms": "Si2–N5", "group": "N(Si)(Si), which leaves", "length_ang": 1.818, "bond_order": 0.6, "charge": -1.33, "hydrogen_bonds_accepted": 0}, {"atoms": "Si2–N1", "group": "NH₃", "length_ang": 1.96, "bond_order": 0.43, "charge": -0.76, "hydrogen_bonds_accepted": 0, "angle_from_the_leaving_atom": 91}, {"atoms": "Si2–F3", "group": "F", "length_ang": 1.716, "bond_order": 0.5, "charge": -0.6, "hydrogen_bonds_accepted": 1, "angle_from_the_leaving_atom": 95}, {"atoms": "Si2–F4", "group": "F", "length_ang": 1.727, "bond_order": 0.49, "charge": -0.61, "hydrogen_bonds_accepted": 1, "angle_from_the_leaving_atom": 177}, {"atoms": "Si2–F8", "group": "F", "length_ang": 1.726, "bond_order": 0.46, "charge": -0.6, "hydrogen_bonds_accepted": 1, "angle_from_the_leaving_atom": 91}, {"atoms": "Si2–F9", "group": "F", "length_ang": 1.698, "bond_order": 0.5, "charge": -0.63, "hydrogen_bonds_accepted": 0, "angle_from_the_leaving_atom": 92}]}, {"point": "saddle 4", "what": "Between the two ends of its descents, H28 moves from F10 to O13 and H29 moves from O13 to N5.", "unstable_mode_per_cm": "1071i", "that_mode_mostly_changes": ["N5–H29", "O13–H29"], "free_energy_at_25_C_kJ_per_mol": {"ωB97M-V": -55.4, "PBE0-D3(BJ)": -42.8, "r²SCAN-D4": -68.1, "LC-ωPBE-D3(BJ)": -49.9, "ωB97M-V in C-PCM": -39.9}, "energy_without_thermal_terms_by_ωB97M-V_kJ_per_mol": -133.5, "centre": "Si2", "centre's_charge": 1.92, "centre's_neighbours": [{"atoms": "Si2–N5", "group": "N(Si)(Si), which leaves", "length_ang": 1.885, "bond_order": 0.54, "charge": -1.21, "hydrogen_bonds_accepted": 1}, {"atoms": "Si2–N1", "group": "NH₃", "length_ang": 1.944, "bond_order": 0.46, "charge": -0.75, "hydrogen_bonds_accepted": 0, "angle_from_the_leaving_atom": 179}, {"atoms": "Si2–F3", "group": "F", "length_ang": 1.699, "bond_order": 0.5, "charge": -0.63, "hydrogen_bonds_accepted": 0, "angle_from_the_leaving_atom": 92}, {"atoms": "Si2–F4", "group": "F", "length_ang": 1.699, "bond_order": 0.5, "charge": -0.63, "hydrogen_bonds_accepted": 0, "angle_from_the_leaving_atom": 92}, {"atoms": "Si2–F8", "group": "F", "length_ang": 1.711, "bond_order": 0.48, "charge": -0.61, "hydrogen_bonds_accepted": 1, "angle_from_the_leaving_atom": 92}, {"atoms": "Si2–F9", "group": "F", "length_ang": 1.704, "bond_order": 0.49, "charge": -0.62, "hydrogen_bonds_accepted": 1, "angle_from_the_leaving_atom": 92}], "other_changing_bonds": [{"atoms": "N5–H29", "length_ang": 1.329, "bond_order": 0.39}, {"atoms": "F10–H28", "length_ang": 1.342, "bond_order": 0.25}, {"atoms": "O13–H28", "length_ang": 1.067, "bond_order": 0.59}, {"atoms": "O13–H29", "length_ang": 1.204, "bond_order": 0.44}]}, {"point": "intermediate 4", "what": "an adduct", "molecules": "Si₃H₁₀N₂F₄ + F⁻ + 3 H₂O", "free_energy_at_25_C_kJ_per_mol": {"ωB97M-V": -96.5, "PBE0-D3(BJ)": -76.3, "r²SCAN-D4": -95.3, "LC-ωPBE-D3(BJ)": -89.2, "ωB97M-V in C-PCM": -70.0}, "energy_without_thermal_terms_by_ωB97M-V_kJ_per_mol": -181.2, "centre": "Si2", "centre's_charge": 1.95, "centre's_neighbours": [{"atoms": "Si2–N5", "group": "NH(Si)(Si), which leaves", "length_ang": 1.992, "bond_order": 0.43, "charge": -1.1, "hydrogen_bonds_accepted": 0}, {"atoms": "Si2–N1", "group": "NH₃", "length_ang": 1.931, "bond_order": 0.47, "charge": -0.77, "hydrogen_bonds_accepted": 0, "angle_from_the_leaving_atom": 89}, {"atoms": "Si2–F3", "group": "F", "length_ang": 1.676, "bond_order": 0.54, "charge": -0.63, "hydrogen_bonds_accepted": 0, "angle_from_the_leaving_atom": 179}, {"atoms": "Si2–F4", "group": "F", "length_ang": 1.695, "bond_order": 0.5, "charge": -0.62, "hydrogen_bonds_accepted": 1, "angle_from_the_leaving_atom": 88}, {"atoms": "Si2–F8", "group": "F", "length_ang": 1.681, "bond_order": 0.53, "charge": -0.62, "hydrogen_bonds_accepted": 0, "angle_from_the_leaving_atom": 88}, {"atoms": "Si2–F9", "group": "F", "length_ang": 1.693, "bond_order": 0.5, "charge": -0.62, "hydrogen_bonds_accepted": 0, "angle_from_the_leaving_atom": 88}]}, {"point": "saddle 5", "what": "Between the two ends of its descents, Si2–N5 breaks.", "unstable_mode_per_cm": "48i", "that_mode_mostly_changes": ["Si2–N5"], "free_energy_at_25_C_kJ_per_mol": {"ωB97M-V": -66.5, "PBE0-D3(BJ)": -51.4, "r²SCAN-D4": -70.3, "LC-ωPBE-D3(BJ)": -53.0, "ωB97M-V in C-PCM": -50.6}, "energy_without_thermal_terms_by_ωB97M-V_kJ_per_mol": -143.3, "centre": "Si2", "centre's_charge": 2.04, "centre's_neighbours": [{"atoms": "Si2–N5", "group": "NH(Si)(Si), which leaves", "length_ang": 3.162, "bond_order": 0.04, "charge": -1.2, "hydrogen_bonds_accepted": 0}, {"atoms": "Si2–N1", "group": "NH₃", "length_ang": 1.883, "bond_order": 0.51, "charge": -0.8, "hydrogen_bonds_accepted": 0, "angle_from_the_leaving_atom": 86}, {"atoms": "Si2–F3", "group": "F", "length_ang": 1.624, "bond_order": 0.6, "charge": -0.6, "hydrogen_bonds_accepted": 0, "angle_from_the_leaving_atom": 179}, {"atoms": "Si2–F4", "group": "F", "length_ang": 1.64, "bond_order": 0.58, "charge": -0.6, "hydrogen_bonds_accepted": 0, "angle_from_the_leaving_atom": 71}, {"atoms": "Si2–F8", "group": "F", "length_ang": 1.658, "bond_order": 0.58, "charge": -0.61, "hydrogen_bonds_accepted": 0, "angle_from_the_leaving_atom": 84}, {"atoms": "Si2–F9", "group": "F", "length_ang": 1.642, "bond_order": 0.58, "charge": -0.6, "hydrogen_bonds_accepted": 0, "angle_from_the_leaving_atom": 73}]}, {"point": "the products' complex", "molecules": "SiH₃NF₅⁻ + Si₂H₇N + 3 H₂O", "free_energy_at_25_C_kJ_per_mol": {"ωB97M-V": -144.4, "PBE0-D3(BJ)": -120.8, "r²SCAN-D4": -146.0, "LC-ωPBE-D3(BJ)": -126.5, "ωB97M-V in C-PCM": -128.9}, "energy_without_thermal_terms_by_ωB97M-V_kJ_per_mol": -227.5, "centre": "Si2", "centre's_charge": 1.99, "centre's_neighbours": [{"atoms": "Si2–N5", "group": "NH(Si)(Si), which leaves", "length_ang": 3.971, "bond_order": 0, "charge": -1.18, "hydrogen_bonds_accepted": 1}, {"atoms": "Si2–N1", "group": "NH₃", "length_ang": 1.938, "bond_order": 0.44, "charge": -0.77, "hydrogen_bonds_accepted": 0}, {"atoms": "Si2–F3", "group": "F", "length_ang": 1.689, "bond_order": 0.52, "charge": -0.65, "hydrogen_bonds_accepted": 0}, {"atoms": "Si2–F4", "group": "F", "length_ang": 1.705, "bond_order": 0.49, "charge": -0.63, "hydrogen_bonds_accepted": 1}, {"atoms": "Si2–F8", "group": "F", "length_ang": 1.689, "bond_order": 0.52, "charge": -0.65, "hydrogen_bonds_accepted": 0}, {"atoms": "Si2–F9", "group": "F", "length_ang": 1.702, "bond_order": 0.51, "charge": -0.59, "hydrogen_bonds_accepted": 1}, {"atoms": "Si2–F10", "group": "F", "length_ang": 1.712, "bond_order": 0.49, "charge": -0.62, "hydrogen_bonds_accepted": 1}]}], "barrier": {"at_25_C_kJ_per_mol": {"ωB97M-V": 34.9, "PBE0-D3(BJ)": 38.4, "r²SCAN-D4": 25.4, "LC-ωPBE-D3(BJ)": 41.1, "ωB97M-V in C-PCM": 41.6}, "range_over_the_methods_kJ_per_mol": 16.2, "that_range_as_percent_of_ωB97M-V's_barrier": 46, "by_ωB97M-V_it_runs": "from the separate reactants to saddle 1", "its_parts_by_ωB97M-V_kJ_per_mol": {"energy_in_a_vacuum": -58.2, "the_continuum": 30.8, "zero_point_energy": 5.0, "thermal_enthalpy": -1.8, "minus_T_times_entropy": 59.1}, "the_same_rise_by_the_structures'_B3LYP-D4_kJ_per_mol": 39.6}, "rates": [{"celsius": 25, "barrier_by_ωB97M-V_kJ_per_mol": 34.9, "log10_of_the_rate_per_second_with_1_mol_per_L_of_etchant": {"ωB97M-V": 6.7, "PBE0-D3(BJ)": 6.1, "r²SCAN-D4": 8.4, "LC-ωPBE-D3(BJ)": 5.6, "ωB97M-V in C-PCM": 5.5}, "log10_of_the_dilute_rate_constant_from_the_separate_reactants_by_ωB97M-V_L_per_mol_s": 6.7}, {"celsius": 80, "barrier_by_ωB97M-V_kJ_per_mol": 46.1, "log10_of_the_rate_per_second_with_1_mol_per_L_of_etchant": {"ωB97M-V": 6.0, "PBE0-D3(BJ)": 5.5, "r²SCAN-D4": 7.5, "LC-ωPBE-D3(BJ)": 5.1, "ωB97M-V in C-PCM": 5.1}}], "ways_into_side_wells": [{"from": "intermediate 2", "to": "an adduct", "point": "saddle 6", "what": "Between the two ends of its descents, Si2–O13 forms and H23 moves from F10 to O12.", "unstable_mode_per_cm": "70i", "that_mode_mostly_changes": ["Si2–O13"], "free_energy_at_25_C_kJ_per_mol": {"ωB97M-V": -8.3, "PBE0-D3(BJ)": 4.9, "r²SCAN-D4": -13.5, "LC-ωPBE-D3(BJ)": 2.2, "ωB97M-V in C-PCM": 3.6}, "energy_without_thermal_terms_by_ωB97M-V_kJ_per_mol": -92.5, "centre": "Si2", "centre's_charge": 1.93, "centre's_neighbours": [{"atoms": "Si2–N5", "group": "N(Si)(Si), which leaves", "length_ang": 1.746, "bond_order": 0.75, "charge": -1.31, "hydrogen_bonds_accepted": 0}, {"atoms": "Si2–N1", "group": "NH₃", "length_ang": 1.882, "bond_order": 0.54, "charge": -0.77, "hydrogen_bonds_accepted": 0, "angle_from_the_leaving_atom": 149}, {"atoms": "Si2–F3", "group": "F", "length_ang": 1.704, "bond_order": 0.49, "charge": -0.6, "hydrogen_bonds_accepted": 1, "angle_from_the_leaving_atom": 91}, {"atoms": "Si2–F4", "group": "F", "length_ang": 1.688, "bond_order": 0.51, "charge": -0.62, "hydrogen_bonds_accepted": 0, "angle_from_the_leaving_atom": 92}, {"atoms": "Si2–F9", "group": "F", "length_ang": 1.638, "bond_order": 0.59, "charge": -0.6, "hydrogen_bonds_accepted": 0, "angle_from_the_leaving_atom": 111}, {"atoms": "Si2–O13", "group": "OH₂", "length_ang": 2.901, "bond_order": 0.07, "charge": -0.81, "hydrogen_bonds_accepted": 0, "angle_from_the_leaving_atom": 79}], "other_changing_bonds": [{"atoms": "F10–H23", "length_ang": 1.043, "bond_order": 0.52}, {"atoms": "O12–H23", "length_ang": 1.352, "bond_order": 0.31}]}], "net_reaction": {"about": "That bond's reaction with the neutral reagent, between separate molecules in the continuum with no explicit water, each at 1 mol/L but for water, which is pure. Against eight measured equilibria, ωB97M-V's net reactions are 28 kJ/mol (109%) too favourable for the four in which HF replaces a borate's OH, and 6 (47%) off on average for the rest. Against the NBS tables (Wagman et al., J. Phys. Chem. Ref. Data 11, Suppl. 2, 1982), ωB97M-V in SMD hydrates a lone HF 14 kJ/mol (43%) too weakly, and a water 4 kJ/mol (16%) too strongly, which by itself makes the side with HF too high.", "smiles": "F + N[Si](F)(F)N([SiH3])[SiH3] >> N[Si](F)(F)F + [SiH3]N[SiH3]", "free_energy_at_25_C_kJ_per_mol": {"ωB97M-V": -66.1, "PBE0-D3(BJ)": -62.6, "r²SCAN-D4": -72.3, "LC-ωPBE-D3(BJ)": -59.6, "CCSD(T)": -68.0, "ωB97M-V in C-PCM": -67.3}, "energy_without_thermal_terms_by_ωB97M-V_kJ_per_mol": -51.6}, "other_saddles_or_held_points": {"about": "These are the structures' own B3LYP-D4 energies, with no thermal terms, above the reactants' complex. None is on the paths above.", "list": [{"between": ["the products' complex", "an adduct"], "is_a_saddle": true, "energy_kJ_per_mol": -63.2, "changing_bonds_ang": ["Si–N 2.49"]}, {"between": ["an adduct", "an adduct"], "is_a_saddle": true, "energy_kJ_per_mol": -48.2, "changing_bonds_ang": ["F–H 1.28", "F–H 1.56", "F–H 1.04", "O–H 1.10", "O–H 1.14", "O–H 1.36", "O–H 1.29"]}, {"between": ["an adduct", "an adduct"], "is_a_saddle": true, "energy_kJ_per_mol": -21.0, "changing_bonds_ang": ["N–H 1.34", "F–H 1.21", "F–H 1.10", "O–H 1.20", "O–H 1.15", "O–H 1.25"]}, {"between": ["an adduct", "an adduct"], "is_a_saddle": true, "energy_kJ_per_mol": -18.5, "changing_bonds_ang": ["N–H 1.35", "F–H 1.21", "O–H 1.19", "O–H 1.14"]}]}, "starts_in_the_search": 9294, "series": ["Si–N(SiH₃)₂, with NH₂ or F on the centre, in which what changes is the number of F groups on the centre", "Si(NH₂)F₂–N(SiH₃)₂ with each etchant"], "structures_ang": {"the separate cluster": ["N 1.735 1.471 -0.707", "Si 0.326 1.342 0.193", "F 0.452 1.795 1.737", "F -0.692 2.445 -0.391", "N -0.315 -0.230 0.157", "Si -1.493 -0.810 1.329", "Si 0.149 -1.332 -1.137", "H 2.007 2.350 -1.144", "H 2.539 0.867 -0.544", "H -1.907 0.328 2.180", "H -2.674 -1.357 0.619", "H -0.908 -1.881 2.170", "H 1.595 -1.646 -1.083", "H -0.629 -2.575 -0.913", "H -0.184 -0.768 -2.466"], "the reactants' complex": ["N 0.765 0.119 1.054", "Si -0.842 0.139 1.569", "F -1.072 -0.459 3.051", "F -1.629 -0.920 0.642", "N -1.570 1.670 1.556", "Si -1.744 2.582 0.059", "Si -2.183 2.414 3.031", "F 1.531 -2.707 0.897", "F 3.462 -0.530 -2.559", "F 3.197 -2.792 -2.741", "O -0.726 -1.439 -2.191", "O 1.104 0.562 -1.832", "O 1.041 -3.320 -1.362", "H 1.224 -0.799 1.003", "H 1.395 0.819 1.446", "H -3.127 3.106 -0.035", "H -0.797 3.721 0.021", "H -1.472 1.664 -1.067", "H -1.153 2.386 4.094", "H -3.405 1.729 3.513", "H -2.507 3.818 2.682", "H 1.982 0.182 -2.067", "H 3.343 -1.636 -2.653", "H 0.361 -2.674 -1.699", "H -1.301 -1.318 -1.419", "H 1.040 0.489 -0.854", "H -0.093 -0.676 -2.141", "H 1.320 -2.977 -0.090", "H 1.856 -3.156 -1.909"], "saddle 1": ["N -0.499 -0.715 -1.813", "Si -1.125 -0.302 -0.284", "F -0.023 -0.386 0.884", "F -2.028 -1.616 0.051", "N -2.171 1.020 -0.031", "Si -1.686 2.548 0.683", "Si -3.860 0.875 -0.482", "F 0.477 1.622 -0.821", "F 2.729 -1.403 2.824", "F 3.245 0.649 1.955", "O 2.192 -1.675 -1.385", "O 2.654 0.789 -0.540", "O 2.155 -3.195 0.917", "H -1.021 -1.410 -2.346", "H -0.191 0.046 -2.415", "H -0.580 2.379 1.647", "H -2.881 3.029 1.431", "H -1.367 3.588 -0.321", "H -4.341 2.204 -0.929", "H -3.983 -0.098 -1.593", "H -4.702 0.425 0.654", "H 2.338 -2.553 1.644", "H 2.978 -0.409 2.409", "H 1.243 -1.469 -1.566", "H 2.583 -0.167 -0.850", "H 1.547 1.236 -0.662", "H 2.886 0.750 0.436", "H 1.255 -3.512 1.084", "H 2.174 -2.250 -0.580"], "intermediate 1": ["N -0.232 1.371 -0.338", "Si -0.925 0.086 0.656", "F -2.469 0.808 0.524", "F -1.510 -1.233 -0.155", "N -0.988 0.086 2.398", "Si -2.373 0.796 3.192", "Si 0.340 -0.592 3.309", "F 0.628 -0.696 0.676", "F 2.015 1.419 -3.704", "F 3.518 0.058 -2.617", "O -0.355 -1.772 -2.740", "O -0.256 0.822 -2.864", "O 2.017 -1.872 -1.402", "H 0.762 1.541 -0.175", "H -0.728 2.262 -0.275", "H -2.145 0.710 4.657", "H -2.550 2.233 2.866", "H -3.640 0.079 2.908", "H 0.013 -0.450 4.751", "H 1.622 0.121 3.084", "H 0.542 -2.039 3.053", "H 0.666 1.081 -3.228", "H 2.832 0.698 -3.128", "H 0.542 -1.903 -2.331", "H -0.960 -1.846 -1.980", "H -0.260 1.056 -1.805", "H -0.316 -0.195 -2.910", "H 1.621 -1.447 -0.616", "H 2.588 -1.182 -1.807"], "saddle 2": ["N 2.301 -0.968 -0.918", "Si 0.729 -1.571 -1.461", "F 0.437 -2.146 0.159", "F 0.609 -3.123 -1.988", "N -0.720 -0.602 -1.415", "Si -0.942 0.664 -2.594", "Si -1.981 -0.980 -0.274", "F -1.483 2.637 1.587", "F 1.085 -1.059 -3.060", "F 0.261 2.695 0.100", "O 2.033 1.019 0.670", "O 1.030 -0.569 2.450", "O -1.041 0.837 3.550", "H 2.964 -0.766 -1.667", "H 2.765 -1.567 -0.231", "H 0.268 1.501 -2.762", "H -1.356 0.158 -3.929", "H -2.035 1.547 -2.112", "H -2.306 -2.428 -0.271", "H -1.689 -0.560 1.115", "H -3.207 -0.258 -0.706", "H -0.665 2.663 0.878", "H 1.316 1.691 0.397", "H 2.141 0.235 -0.097", "H 1.655 0.492 1.457", "H 0.690 -1.200 1.787", "H 0.235 -0.134 2.851", "H -1.253 1.494 2.846", "H -1.843 0.301 3.639"], "intermediate 2": ["N 0.342 0.321 1.209", "Si 1.246 -0.898 0.172", "F -0.209 -1.086 -0.723", "F 1.107 -2.455 0.653", "N 2.121 -0.394 -1.232", "Si 1.296 -0.286 -2.776", "Si 3.820 0.013 -1.078", "F -3.581 1.217 0.556", "F 2.590 -0.715 1.191", "F -3.319 1.322 2.848", "O -1.240 2.100 -0.349", "O -1.708 -0.950 2.730", "O -2.843 -1.362 0.190", "H -0.209 0.997 0.629", "H 0.961 0.859 1.822", "H 0.770 -1.593 -3.237", "H 0.192 0.705 -2.760", "H 2.289 0.173 -3.778", "H 4.311 0.386 -2.426", "H 4.638 -1.131 -0.608", "H 4.046 1.173 -0.184", "H -0.364 -0.152 1.827", "H -2.143 1.797 -0.082", "H -3.454 1.291 1.797", "H -1.145 1.831 -1.276", "H -2.241 -0.164 2.968", "H -2.146 -1.272 1.909", "H -3.159 -0.430 0.242", "H -1.967 -1.299 -0.233"], "saddle 3": ["N -0.792 -0.331 -0.850", "Si 0.297 -1.502 0.167", "F 0.520 -0.215 1.212", "F -0.466 -2.729 -0.683", "N 1.822 -1.465 -0.668", "Si 2.098 -2.577 -1.981", "Si 3.027 -0.309 -0.166", "F -2.809 0.721 2.067", "F 0.436 -2.531 1.457", "F -2.174 -1.371 1.344", "O -0.817 2.463 2.363", "O -3.316 2.023 -0.285", "O -0.479 2.516 -0.356", "H -0.733 -0.545 -1.851", "H -0.556 0.670 -0.721", "H 2.026 -3.994 -1.544", "H 1.118 -2.384 -3.080", "H 3.455 -2.332 -2.527", "H 3.407 -0.483 1.258", "H 2.572 1.091 -0.355", "H 4.241 -0.512 -0.993", "H -1.776 -0.437 -0.585", "H -1.201 3.273 2.729", "H -2.464 -0.410 1.698", "H -1.567 1.818 2.323", "H -3.202 1.545 0.565", "H -2.408 2.311 -0.501", "H -0.488 2.596 0.631", "H 0.227 3.102 -0.668"], "intermediate 3": ["N -0.675 2.232 0.820", "Si 0.061 0.654 -0.080", "F 0.758 -0.778 -0.719", "F 0.838 0.311 1.424", "N -0.826 1.079 -1.609", "Si -0.043 2.097 -2.761", "Si -2.388 0.405 -1.893", "F -1.303 -0.227 0.506", "F 1.411 1.580 -0.530", "F 2.975 -3.279 1.761", "O 0.872 -3.098 0.632", "O -1.203 -2.344 2.204", "O 3.424 -0.501 1.844", "H -0.391 3.099 0.355", "H -1.698 2.222 0.824", "H -0.956 2.311 -3.917", "H 0.277 3.450 -2.227", "H 1.215 1.531 -3.319", "H -2.866 0.840 -3.234", "H -2.410 -1.082 -1.901", "H -3.416 0.859 -0.916", "H 2.512 -0.197 1.664", "H -1.294 -1.513 1.690", "H 2.056 -3.208 1.279", "H 0.139 -2.932 1.284", "H -0.933 -2.062 3.092", "H -0.372 2.304 1.795", "H 0.883 -2.277 0.085", "H 3.353 -1.474 1.846"], "saddle 4": ["N -1.125 2.804 1.143", "Si -0.772 1.274 -0.003", "F -1.091 2.264 -1.346", "F -2.419 0.875 0.111", "N -0.409 -0.221 -1.092", "Si 0.045 0.169 -2.765", "Si -1.614 -1.523 -0.983", "F 0.861 1.787 -0.040", "F -0.453 0.395 1.421", "F 1.246 -3.360 0.918", "O 0.149 -1.941 2.844", "O 2.887 0.537 1.242", "O 1.722 -1.359 -0.337", "H -1.193 3.676 0.610", "H -2.005 2.701 1.657", "H 0.566 -1.084 -3.370", "H -1.117 0.602 -3.573", "H 1.115 1.185 -2.796", "H -2.851 -1.193 -1.727", "H -1.008 -2.714 -1.632", "H -1.915 -1.858 0.421", "H 2.216 -0.755 0.275", "H 2.698 0.381 2.180", "H -0.088 -1.129 2.361", "H 0.554 -2.521 2.148", "H 2.167 1.124 0.931", "H -0.387 2.939 1.841", "H 1.518 -2.254 0.207", "H 0.702 -0.800 -0.647"], "intermediate 4": ["N 0.064 2.091 -0.604", "Si 1.660 1.373 0.213", "F 2.452 2.812 -0.124", "F 2.050 0.735 -1.309", "N 0.676 -0.313 0.607", "Si 1.696 -1.803 0.509", "Si -0.290 -0.254 2.138", "F 3.017 0.676 0.917", "F 1.116 1.963 1.703", "F -1.463 -0.234 -1.130", "O -3.491 1.153 -0.125", "O 0.332 -0.675 -3.064", "O -2.307 -2.692 -0.602", "H 0.316 2.637 -1.433", "H -0.611 1.372 -0.917", "H 0.760 -2.917 0.230", "H 2.314 -2.003 1.836", "H 2.698 -1.713 -0.562", "H -1.303 0.811 2.036", "H 0.609 -0.113 3.296", "H -0.970 -1.570 2.221", "H -1.563 -3.118 -0.152", "H -0.408 -0.554 -2.425", "H -2.742 0.624 -0.493", "H 1.067 -0.216 -2.621", "H -0.059 -0.413 -0.132", "H -0.438 2.724 0.024", "H -3.197 1.397 0.765", "H -1.985 -1.779 -0.800"], "saddle 5": ["N -0.112 1.817 -0.491", "Si 1.090 1.608 0.943", "F 1.641 3.131 0.826", "F 1.986 0.668 -0.060", "N 0.016 -1.361 1.117", "Si 1.402 -2.304 0.684", "Si -0.820 -1.387 2.631", "F 2.049 1.161 2.219", "F -0.219 1.618 1.933", "F -1.452 -0.481 -1.109", "O 1.243 1.830 -3.103", "O 0.233 -0.725 -3.071", "O -3.621 0.402 0.063", "H 0.375 2.034 -1.379", "H -0.665 0.950 -0.688", "H 1.200 -3.754 0.968", "H 2.597 -1.889 1.461", "H 1.660 -2.156 -0.766", "H -2.047 -0.563 2.533", "H 0.050 -0.879 3.722", "H -1.227 -2.766 3.026", "H -3.429 0.336 1.010", "H -0.423 -0.678 -2.319", "H 0.822 2.305 -3.834", "H 0.922 -1.331 -2.761", "H -0.576 -1.103 0.306", "H -0.790 2.564 -0.316", "H 0.900 0.903 -3.168", "H -2.805 0.048 -0.379"], "the products' complex": ["N 2.753 -0.531 -2.553", "Si 1.033 0.132 -1.954", "F 1.668 1.695 -2.022", "F 1.581 -0.026 -0.347", "N -0.248 0.963 1.712", "Si 0.558 0.714 3.229", "Si -1.238 2.318 1.259", "F 0.554 0.219 -3.571", "F -0.475 0.708 -1.414", "F 0.478 -1.486 -1.888", "O 0.013 -2.961 0.422", "O -2.060 -1.350 1.426", "O -2.794 -0.708 -1.192", "H 3.089 -0.023 -3.377", "H 2.717 -1.522 -2.809", "H 1.794 1.529 3.386", "H -0.376 1.076 4.322", "H 0.938 -0.715 3.342", "H -1.664 2.984 2.516", "H -2.447 1.888 0.517", "H -0.503 3.303 0.424", "H -1.956 -0.226 -1.355", "H 3.473 -0.437 -1.830", "H 0.225 -2.445 -0.380", "H 0.279 0.570 0.919", "H -0.719 -2.452 0.838", "H -1.503 -0.563 1.611", "H -2.744 -1.489 -1.763", "H -2.426 -1.165 0.530"], "saddle 6": ["N -1.181 1.578 0.699", "Si 0.535 1.484 -0.068", "F -0.255 0.918 -1.468", "F 1.113 1.872 1.469", "N 1.955 0.537 -0.433", "Si 2.100 -0.234 -1.993", "Si 3.261 0.481 0.726", "F -3.283 -0.037 -0.046", "F 0.682 3.009 -0.647", "F -0.787 -3.024 -0.647", "O -2.748 -1.216 2.191", "O -1.971 -1.275 -1.775", "O -0.107 -1.009 1.269", "H -1.540 2.533 0.579", "H -1.915 0.942 0.309", "H 3.464 -0.810 -2.092", "H 1.139 -1.346 -2.187", "H 1.946 0.723 -3.117", "H 2.880 -0.153 2.011", "H 3.836 1.820 1.009", "H 4.347 -0.344 0.138", "H -1.153 1.414 1.710", "H -1.314 -2.278 -1.150", "H -2.994 -0.618 2.912", "H -3.042 -0.757 1.355", "H -2.563 -0.813 -1.084", "H -1.290 -0.601 -1.957", "H -0.126 -1.712 0.595", "H -0.992 -1.083 1.692"]}, "run_times": ["search by a learned potential (OrbMol-v2) plus a model of solvation (29 atoms): 791 s on 32 vCPUs (AMD EPYC).", "convergence of saddles, with the descents to their ends, by B3LYP-D4 in C-PCM water, in PySCF, 11 runs (29 atoms): 380 to 1,030 s each on 16 vCPUs (AMD EPYC, Intel Xeon).", "relaxation of the lowest candidates by B3LYP-D4 in C-PCM water, in PySCF, 7 runs (29 atoms): 151 to 659 s each on 16 vCPUs (AMD EPYC, Intel Xeon).", "vibrations by B3LYP-D4 in C-PCM water, in PySCF, 12 runs (29 atoms): 510 to 1,093 s each on 32 vCPUs (AMD EPYC, Intel Xeon).", "def2-TZVPD single points in PySCF, in four functionals in SMD water, and in ωB97M-V also in C-PCM and a vacuum, 15 runs (29 atoms): 553 to 919 s each on 8 vCPUs (AMD EPYC, Intel Xeon).", "search by a learned potential (OrbMol-v2) plus a model of solvation, 3 runs (14 to 15 atoms): 185 to 416 s each on 16 vCPUs (AMD EPYC).", "relaxation of the lowest candidates by B3LYP-D4 in C-PCM water, in PySCF, 9 runs (2 to 15 atoms): 12 to 172 s each on 4 vCPUs (AMD EPYC).", "vibrations by B3LYP-D4 in C-PCM water, in PySCF (15 atoms): 190 s on 16 vCPUs (AMD EPYC).", "vibrations by B3LYP-D4 in C-PCM water, in PySCF, 5 runs (2 to 14 atoms): 7 to 282 s each on 4 vCPUs (AMD EPYC).", "def2-TZVPD single points in PySCF, in four functionals in SMD water, and in ωB97M-V also in C-PCM and a vacuum, 6 runs (2 to 15 atoms): 11 to 206 s each on 4 vCPUs (AMD EPYC).", "search by a learned potential (OrbMol-v2) plus a model of solvation, 3 runs (2 to 10 atoms): 11 to 133 s each on 4 vCPUs (AMD EPYC)."]}